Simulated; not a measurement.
{"formula": "CaRhZnGe2", "space_group": "I-4m2", "property": "Bader charges", "method": {"name": "r²SCAN, with Bader's analysis of the density", "program": "our DFT code", "known_error": "In our tests on over 100 crystals, our DFT code's and VASP's mean charges of an element differed by 0.01 e in the median, and by about 0.3 e at most, in perchlorates, where our DFT code's match a calculation with all the electrons."}, "notes": ["A Bader charge is not an oxidation state: in a salt it's usually smaller, and in an alloy it also counts how the atoms share the space.", "Our own script averages the atoms' charges, and gives any maximum of the density on a bond between two like atoms of a non-metal or metalloid to those atoms.", "Electrons between the atoms, as in an electride, count as an atom's unless the density has a maximum there."], "values": {"mean_charges_e": {"Ca": 1.41, "Rh": -0.72, "Zn": 0.24, "Ge": -0.46}, "mean_basin_volumes_Å3": {"Ca": 13.7, "Rh": 21.1, "Zn": 14.3, "Ge": 20.8}}, "structure": {"cell": {"a": 4.123, "c": 10.678}, "sites": [["Ca", "2a", 0, 0, 0], ["Rh", "2c", 0, 0.5, 0.25], ["Zn", "2d", 0, 0.5, 0.75], ["Ge", "4e", 0, 0, 0.3812]], "relaxed_in": "r²SCAN", "starting_structure": "a calculated one from the Alexandria database"}, "ground_state": {"method": "r²SCAN", "program": "our DFT code", "energy_above_hull_meV_per_atom": 71, "magnetic_order": "none"}, "run_times": {"this_property": ["Our DFT code, r²SCAN single point with Bader charges (5 atoms, 972 k-points): 19 s on 4 vCPUs (AMD EPYC)."]}}